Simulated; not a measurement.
{"formula": "Cu2ZnSiTeS3", "space_group": "Cm", "property": "point defect", "of": {"defect": "Ni on Zn's site"}, "method": {"name": "HSE06 supercell at one k-point, with the atoms held where r²SCAN left them after a search in PBEsol, and corrected for its size", "program": "VASP 6.6.1, with our DFT code for the band gap and the permittivities, and pydefect 0.10.1 for the correction", "known_error": "Twelve levels of V to Ni in five semiconductors, none an oxide or halide, lay 0.2 eV too near the valence band on average and up to 0.75."}, "notes": ["Charges from +2 to −2 were calculated, in a supercell of 48 atoms whose images lie 10.1 Å apart. There, at one mean-value k-point, away from Γ, VASP relaxed 23 defect structures with PBEsol, and then, with r²SCAN, the best at each charge that the defect held. A relaxation stops, often at its first step in the second functional, once it is predicted to gain under 4 meV more in the first or 8 meV in the second, and that gain is counted. One that runs out of steps may have up to 50 meV left. The size correction (after Kumagai and Oba) uses a static permittivity of 9.5 to 10.7 by axis.", "Where Ni has a partly filled d or f shell, its levels are less sure, since its structures and spins come from semilocal functionals, and a hybrid too can misplace such a shell.", "An electron that might trap itself beside it wasn't sought. Only the nearest neighbours are listed, so longer bonds may be left out.", "The remaining notes are on the crystal's structure and ground state.", "r²SCAN puts Cu's and Ag's filled d levels too high, so such a compound's gap is typically 0.6 to 1.1 eV too narrow, and can close."], "values": {"host_band_gap_eV": 1.85, "stable_charges": [0, -1], "transition_levels": [{"charges": "0/-1", "above_valence_band_eV": 0.8, "below_conduction_band_eV": 1.04}]}, "structure": {"cell": {"a": 7.723, "b": 7.565, "c": 6.612, "beta": 124.77}, "sites": [["Cu", "4b", 0, 0.2187, 0], ["Zn", "2a", 0.4912, 0, 0.46], ["Si", "2a", 0.9632, 0, 0.4617], ["Te", "2a", 0.3554, 0, 0.7403], ["S", "2a", 0.8618, 0, 0.7052], ["S", "4b", 0.3581, 0.2681, 0.2246]], "relaxed_in": "r²SCAN", "starting_structure": "a calculated one from the Open Quantum Materials Database"}, "ground_state": {"method": "r²SCAN", "program": "our DFT code", "energy_above_hull_meV_per_atom": 50, "magnetic_order": "none"}, "notes_on_the_results": {"notes": ["VASP then ran HSE06 on four of the defect's structures and on the perfect cell, with the atoms held. Those are the states that were stable in r²SCAN or might become so, with any other spin that lay lowest in PBEsol but that neither of the two could hold, and the hybrid hasn't tested any other charge. The valence-band top is the perfect cell's highest level, moved by r²SCAN's step from its k-point to the true top, and the gap of 1.8 eV is HSE06's by our DFT code. These values leave out spin–orbit coupling, which hardly changes the ground state's gap.", "As the Fermi level rises through the gap, the defect's charge goes from 0 to −1. (0/−1) lies 0.80 eV above the valence-band top and 1.04 eV below the conduction-band bottom. No positive state was found to be stable in the gap.", "Counting from the valence-band top, the study from r²SCAN's energies, in the same gap, has (0/−1) at 0.98 eV.", "At a charge of 0, with two unpaired electrons and 81% of the atoms' spin on one Ni, it has 3 S at 2.30 to 2.32 Å and 1 Te at 2.61 Å, where Zn had 3 S at 2.35 to 2.40 Å and 1 Te at 2.60 Å. At a charge of −1, with one unpaired electron and 93% of the atoms' spin on one Ni, it has 3 S at 2.29 Å and 1 Te at 2.58 Å, where Zn had 3 S at 2.35 to 2.40 Å and 1 Te at 2.60 Å.", "In HSE06 some of the charge is in a band at a charge of +2, so that state is left out."]}, "run_times": {"this_property": ["Our DFT code, r²SCAN single point (8 atoms, 60 k-points): 8 s on 4 vCPUs (AMD EPYC).", "Our DFT code, HSE06 single point with band energies (8 atoms, 100 k-points, bands at 3 k-points): 75 s on 16 vCPUs (AMD EPYC).", "Our DFT code, r²SCAN single point with band energies (8 atoms, 128 k-points, bands at 4 k-points): 14 s on 4 vCPUs (AMD EPYC).", "Our DFT code, r²SCAN DFPT Γ-point phonons, permittivity and Born charges with their ground state (8 atoms, 128 k-points, further k-points of its own for the field's response): 55 s on 16 vCPUs (AMD EPYC).", "pydefect, finite-size charge corrections, 27 runs: 2 to 3 s each on 4 vCPUs, summing to 60 s.", "Its runs, timed or not, include those on the perfect crystal, and the semilocal search for the defect's structures."]}}